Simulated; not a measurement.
{"formula": "CaAl3", "space_group": "P6_3/mmc", "property": "optical response and colour of a metal", "method": {"name": "r²SCAN", "program": "dft", "known_error": "In our tests on 21 metals, its reflectance near 633 nm missed the measured one by 4 percentage points in the median, but by 19 to 28 in copper, TiN and AuAl₂, and in an earlier test by 38 in VN."}, "notes": ["The spectrum is that of independent particles, without local fields or spin–orbit coupling. The free electrons' damping isn't calculated, but taken as 0.1 eV. The transitions between bands are smeared by 0.1 eV, and their lifetimes, which would smooth peaks and dips, are left out.", "A reflectance is a flat surface's at normal incidence, and the colour is that of its mirror reflection in daylight. They and ε are means over polarisations. The film is free-standing and has that mean ε, and the sunlight is AM1.5G. The sphere is far smaller than the wavelength, and a value for a range is a mean over photon energy. The dip is the lowest clear local minimum from 390 to 750 nm, and its place is only rough.", "The lowest plasmon is taken as the first energy at which ε₁ rises through zero with an ε₂ under 2, or under 5 if that zero is sharp. The strongest peak of energy loss can lie far higher. Over 8 eV ε₁ often grazes zero, so the plasmon can be many eV wide, and another zero could have counted. Its energy hasn't been tested against measurement."], "structure": {"cell": {"a": 5.607, "c": 17.908}, "sites": [["Ca", "2c", "1/3", "2/3", 0.25], ["Ca", "4f", "1/3", "2/3", 0.0372], ["Al", "2a", 0, 0, 0], ["Al", "2b", 0, 0, 0.25], ["Al", "2d", "1/3", "2/3", 0.75], ["Al", "12k", 0.1687, 0.3374, 0.6272]], "relaxed_in": "r²SCAN", "starting_structure": "a calculated one from the Alexandria database"}, "values": {"unscreened_plasma_energy_of_free_electrons_eV": 4.2, "least_unscreened_plasma_energy_over_polarisations_eV": 4.08, "polarisation_of_plasmon_and_onset": "none, as they are those of the mean ε", "lowest_plasmon_eV": 13.65, "interband_onset_eV": null, "reflectance_percent": {"450 nm": 66, "550 nm": 66, "633 nm": 65, "650 nm": 66}, "permittivity_at_633_nm": {"ε1": -9.8, "ε2": 24}, "dip_in_reflectance": {"wavelength_nm": 610, "reflectance_percent": 64}, "interband_ε2": {"0.5 eV": 154, "0.75 eV": 76, "1 eV": 55, "1.25 eV": 36, "1.5 eV": 28, "2 eV": 23, "3 eV": 15, "5 eV": 3.9}, "plasmonic_quality_−ε1/ε2_at_633_nm": 0.42, "colour_CIELAB": {"L*": 85, "a*": -1, "b*": 0, "C*": 1}, "sunlight_absorbed_by_an_opaque_piece_percent": 28, "daylight_through_a_10_nm_film_percent": 17, "width_of_hyperbolic_range_eV": 0.0, "absorption_of_a_small_sphere_in_water_um2_per_um3": {"400 to 700 nm": 12, "700 to 1350 nm": 3.5}, "mean_interband_ε2_from_800_to_2500_nm": 62}, "ground_state": {"method": "r²SCAN", "program": "dft", "energy_above_hull_meV_per_atom": 12, "magnetic_order": "none"}, "notes_on_the_results": {"notes": ["The free electrons' plasma energy is 4.20 eV (4.1 across c and 4.4 along c). With the transitions between bands, the lowest plasmon lies at 13.65 eV, where the mean ε₁ rises through zero and ε₂, with the free electrons' part, is 0.07.", "The mean ε₂ of the transitions between bands is already over 1 at 0.3 eV, the lowest energy that is looked at, so no onset is given. A clear window, in which it stays under 1 just above the plasmon, is looked for only where the plasmon lies under 5 eV.", "At 633 nm, depending on the polarisation, it reflects 64% across c and 67% along c, a contrast of 4 points by the unrounded values.", "The absorption of a small sphere of it in water has no strong, clear peak between 0.5 and 5 eV, but rises to 90 μm² per μm³ by 5 eV. The sphere's plasmon needs ε₁ near −3.5 and a small ε₂."]}, "run_times": {"this_property": ["r²SCAN single point with independent-particle optics (24 atoms, 192 k-points, 169 empty bands): 22 min on 16 vCPUs (AMD EPYC)."]}}